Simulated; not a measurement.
{"material": "amorphous Al₇₆Ba₁₂Sr₁₂ oxynitride with 31% N", "family": "amorphous high-κ oxides", "design": {"base": "Al", "second": "Sr", "second_percent": 12, "third": "Ba", "third_percent": 12, "fourth": null, "fourth_percent": 0, "nitrogen": 31}, "nominal_atomic_percent": {"Al": 34.63, "Ba": 5.47, "N": 16.88, "O": 37.56, "Sr": 5.47}, "method": "One cell of this glass, which learned potentials quenched from the melt and DFT then relaxed. One cell's values scatter about the glass's. Springs kept the hot anions from pairing. So fast a quench leaves more disorder than a real glass has, and the composition may really crystallise or unmix. VASP then calculated the cells in r²SCAN+rVV10 at one k-point, without spin. A cell counts as relaxed if no force is over 0.15 eV/Å. A learned potential proposes how the ions follow a strain or a field, and directions in which it slides are pinned. That can leave one cell's modulus a fifth too high. The moduli are Voigt's averages, an upper bound. Neighbours are counted within 1.32 times the cation's usual distance to its three nearest anions, and their means are over the cations. The mean bond length averages each kind of bond's median. The formation energy is from the elements' crystals and molecules, whose runs had their own cutoff and k-meshes, with no correction. The electrons' responses are plain r²SCAN's. The spectrum is of independent electrons on a finer mesh, with the empty bands raised by HSE06's shift. Tauc's line is fitted where α is 30,000 to 200,000 per cm, and no gap is given where it ends well below the cells' lowest transitions. The index is at 633 nm, from ε∞ in a finite field, with that spectrum's dispersion.", "check_against_measurements": {"summary": "Against measurements on dense films and bulk glasses of oxides and oxynitrides, this method's mean error, and its root-mean-square error in a change, were: density 1% low and 5% (45 cases); Young's modulus 18% low and 21% (29 cases); index 1% high and 3% (34 cases); dielectric constant κ 3% low and 37% (76 cases); Tauc gap 13% low and 23% (31 cases, and 1 with no value). Over amorphous materials of all sorts, they were 1% high and 2% for 50 bond lengths, and 1% high and 13% for 53 coordination numbers. No formation energy or thermal conductivity was compared.", "properties": {"density": {"bar": "met", "least_change_taken_as_resolved": "12%"}, "Young's modulus": {"bar": "missed, with an error in a change of 21% (23% among films), against a bar of 11% and 64% for predicting no change", "least_change_taken_as_resolved": "26%"}, "refractive index": {"bar": "missed, with an error in a change of 4.1% among films, against a bar of 3.5% and 19% for predicting no change", "least_change_taken_as_resolved": "7%"}, "dielectric constant κ": {"bar": "missed, with an error in a change of 37% (45% among films), against a bar of 15% and 90% for predicting no change", "least_change_taken_as_resolved": "57%"}, "Tauc gap": {"bar": "missed, with an error in a change of 23%, against a bar of 9% and 39% for predicting no change", "least_change_taken_as_resolved": "26%"}, "mean bond length": {"bar": "missed, with an error in a change of 2.7% among films, against a bar of 2% and 22% for predicting no change", "least_change_taken_as_resolved": "4%"}, "mean coordination number": {"bar": "missed, with an error in a change of 13% (15% among films), against a bar of 10% and 69% for predicting no change", "least_change_taken_as_resolved": "17%"}}}, "atoms_in_the_cell": {"Al": 35, "Ba": 6, "N": 17, "O": 38, "Sr": 5}, "density_g_per_cm3": 3.803, "youngs_modulus_gpa": 125.179, "mean_coordination": 4.804, "mean_bond_length_angstrom": 2.141, "formation_energy_ev_per_atom": -2.578, "static_dielectric_constant": 11.013, "refractive_index": 1.857, "tauc_gap_ev": 3.882, "bulk_modulus_gpa": 97.997, "shear_modulus_gpa": 48.628, "electronic_dielectric_constant": 3.347, "hse06_gap_between_levels_at_gamma_ev": 3.36, "failures": [], "structure_from_the_learned_potential": {"cubic_cell_side_angstrom": 11.017, "positions_angstrom": {"Al": [[2.095, 4.943, 7.805], [2.436, 7.662, 6.291], [8.49, 7.641, 9.201], [1.33, 10.365, 6.981], [2.425, 4.811, 10.202], [10.684, 8.788, 0.237], [2.956, 1.927, 6.729], [5.591, 10.288, 0.68], [1.011, 3.084, 0.815], [4.3, 4.041, 4.288], [0.959, 7.806, 9.119], [5.08, 0.316, 8.773], [6.103, 1.689, 2.918], [5.946, 1.74, 10.915], [1.701, 9.741, 4.136], [8.605, 1.809, 3.906], [4.065, 9.707, 7.145], [1.704, 4.569, 5.181], [7.158, 9.146, 6.881], [7.717, 2.891, 9.328], [7.844, 7.94, 1.088], [2.002, 1.456, 9.476], [10.055, 8.472, 3.035], [9.531, 10.444, 5.188], [8.467, 10.558, 1.954], [3.707, 3.527, 1.411], [4.499, 3.096, 9.107], [5.452, 6.711, 6.216], [2.894, 9.701, 10.516], [10.585, 3.997, 3.062], [3.25, 0.807, 1.631], [8.794, 2.659, 1.375], [7.716, 5.256, 7.798], [3.726, 0.762, 4.549], [9.126, 6.196, 2.32]], "Ba": [[5.393, 8.956, 3.725], [1.941, 6.813, 2.199], [6.431, 1.933, 6.298], [9.3, 10.952, 9.082], [4.944, 7.454, 9.36], [6.427, 5.028, 0.691]], "N": [[6.101, 2.16, 8.913], [3.882, 2.51, 5.258], [7.961, 1.246, 2.281], [1.427, 8.619, 10.729], [2.366, 2.398, 1.788], [9.685, 7.676, 1.343], [3.874, 9.887, 8.956], [8.909, 4.394, 2.197], [1.229, 8.549, 7.42], [1.328, 5.947, 9.185], [2.957, 10.965, 6.153], [9.052, 9.885, 3.533], [5.152, 0.916, 1.432], [2.781, 10.914, 3.208], [4.178, 7.921, 6.69], [3.555, 1.696, 8.449], [1.502, 3.202, 10.058]], "O": [[6.742, 7.878, 5.696], [9.793, 6.881, 3.843], [8.858, 9.536, 6.52], [1.925, 5.934, 6.338], [0.56, 4.595, 1.693], [1.744, 3.464, 6.739], [4.256, 9.176, 0.65], [10.253, 2.328, 3.569], [0.906, 0.587, 8.235], [7.367, 6.805, 2.354], [6.145, 5.947, 7.615], [7.063, 9.513, 1.387], [0.637, 9.128, 2.817], [0.342, 10.383, 5.369], [7.119, 2.782, 4.073], [10.396, 2.333, 0.73], [2.437, 0.377, 10.984], [8.882, 1.048, 5.473], [7.714, 4.612, 9.438], [9.018, 6.422, 8.064], [5.484, 0.501, 4.152], [2.256, 8.155, 4.619], [2.787, 4.831, 3.878], [7.358, 8.769, 8.557], [5.803, 10.44, 7.131], [3.354, 5.157, 0.654], [0.053, 4.551, 4.682], [9.257, 2.432, 8.718], [7.534, 2.608, 0.096], [8.233, 4.199, 6.526], [3.627, 4.641, 8.767], [4.707, 3.11, 10.912], [5.237, 5.4, 5.013], [9.74, 10.298, 0.661], [7.485, 7.193, 10.593], [6.174, 0.021, 10.218], [5.011, 3.509, 2.672], [10.106, 8.29, 9.588]], "Sr": [[10.273, 7.294, 6.214], [10.24, 4.627, 9.971], [10.254, 2.81, 6.524], [7.537, 5.124, 4.449], [0.344, 0.548, 2.223]]}}, "structure_relaxed_by_dft": {"cubic_cell_side_angstrom": 11.006, "positions_angstrom": {"Al": [[2.112, 4.946, 7.786], [2.448, 7.651, 6.278], [8.478, 7.627, 9.18], [1.338, 10.355, 6.972], [2.425, 4.813, 10.188], [10.668, 8.782, 0.234], [2.949, 1.918, 6.736], [5.587, 10.266, 0.682], [1.014, 3.078, 0.832], [4.289, 4.032, 4.277], [0.945, 7.796, 9.099], [5.084, 0.328, 8.777], [6.086, 1.696, 2.915], [5.942, 1.727, 10.915], [1.693, 9.721, 4.122], [8.581, 1.797, 3.915], [4.078, 9.709, 7.149], [1.712, 4.56, 5.172], [7.15, 9.143, 6.856], [7.706, 2.876, 9.325], [7.817, 7.938, 1.079], [2.004, 1.451, 9.472], [10.039, 8.466, 3.02], [9.53, 10.442, 5.187], [8.455, 10.561, 1.943], [3.698, 3.52, 1.417], [4.493, 3.084, 9.117], [5.446, 6.714, 6.201], [2.893, 9.681, 10.51], [10.574, 4.014, 3.06], [3.244, 0.799, 1.632], [8.784, 2.662, 1.386], [7.708, 5.244, 7.785], [3.716, 0.768, 4.55], [9.098, 6.2, 2.301]], "Ba": [[5.292, 8.949, 3.723], [1.97, 6.813, 2.197], [6.408, 1.958, 6.299], [9.332, 10.936, 9.058], [4.938, 7.439, 9.369], [6.422, 5.024, 0.686]], "N": [[6.09, 2.142, 8.927], [3.858, 2.51, 5.255], [7.933, 1.253, 2.28], [1.423, 8.604, 10.707], [2.358, 2.387, 1.817], [9.657, 7.677, 1.334], [3.889, 9.872, 8.962], [8.898, 4.4, 2.181], [1.23, 8.536, 7.399], [1.328, 5.939, 9.156], [2.968, 10.963, 6.163], [9.085, 9.914, 3.516], [5.138, 0.899, 1.438], [2.779, 10.893, 3.208], [4.187, 7.931, 6.689], [3.562, 1.68, 8.447], [1.523, 3.194, 10.073]], "O": [[6.731, 7.878, 5.661], [9.757, 6.882, 3.83], [8.862, 9.517, 6.509], [1.96, 5.926, 6.32], [0.569, 4.603, 1.687], [1.748, 3.462, 6.741], [4.256, 9.14, 0.665], [10.22, 2.35, 3.578], [0.906, 0.585, 8.228], [7.333, 6.8, 2.34], [6.141, 5.941, 7.596], [7.055, 9.507, 1.402], [0.643, 9.095, 2.808], [0.357, 10.369, 5.354], [7.105, 2.784, 4.077], [10.388, 2.336, 0.743], [2.433, 0.365, 10.974], [8.862, 1.047, 5.485], [7.708, 4.601, 9.424], [9.014, 6.405, 8.043], [5.469, 0.504, 4.157], [2.304, 8.156, 4.603], [2.786, 4.828, 3.854], [7.341, 8.744, 8.528], [5.812, 10.446, 7.128], [3.361, 5.15, 0.655], [0.055, 4.565, 4.682], [9.243, 2.42, 8.699], [7.531, 2.61, 0.104], [8.216, 4.184, 6.513], [3.632, 4.625, 8.756], [4.697, 3.088, 10.918], [5.212, 5.405, 4.998], [9.732, 10.297, 0.652], [7.467, 7.186, 10.573], [6.179, 0.014, 10.219], [5.008, 3.485, 2.673], [10.092, 8.27, 9.574]], "Sr": [[10.259, 7.287, 6.191], [10.238, 4.587, 9.954], [10.239, 2.805, 6.505], [7.52, 5.137, 4.438], [0.341, 0.552, 2.249]]}}, "run_times": ["melt and quench on the learned potential PET-MAD-S 1.6 (with VASP's single points, to correct its pressure), 6 runs (101 atoms): 5,353 to 6,092 s each on 4 vCPUs (AMD EPYC).", "r²SCAN+rVV10 relaxation in VASP, 6 runs (101 atoms): 281 to 743 s each on 16 vCPUs (AMD EPYC, Intel Xeon).", "r²SCAN response to a field in VASP, 4 runs (101 atoms): 1,222 to 1,414 s each on 16 vCPUs (AMD EPYC, Intel Xeon).", "r²SCAN+rVV10 force constants in VASP, 4 runs (101 atoms): 547 to 666 s each on 16 vCPUs (AMD EPYC).", "r²SCAN+rVV10 elastic constants in VASP, 6 runs (101 atoms): 837 to 1,368 s each on 16 vCPUs (AMD EPYC, Intel Xeon).", "HSE06 levels in VASP, 4 runs (101 atoms): 137 to 251 s each on 16 vCPUs (AMD EPYC, Intel Xeon).", "r²SCAN optical spectrum in VASP, 4 runs (101 atoms): 620 to 993 s each on 16 vCPUs (AMD EPYC)."]}